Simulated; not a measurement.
{"property": "adsorption energy", "adsorbate": "AlMe2Cl", "adsorbate_name": "chlorodimethylaluminium", "adsorbate_formula": "C2H6AlCl", "surface": "a free monolayer of h-BN", "series": ["Adsorption of the methylaluminium chlorides on a free monolayer of h-BN, changing the number of Cl", "Adsorption of compounds of Al on a free monolayer of h-BN, changing the ligands", "Adsorption of AlMe2Cl on layered materials, changing the material"], "definition": "The energy of the slab with one adsorbate, less those of the relaxed clean slab and the free adsorbate, so that a negative one means binding. It has no zero-point, thermal or spin–orbit term.", "method": "Plane-wave PAW DFT, with a dipole correction and Gaussian smearing of 0.01 eV, extrapolated to none. r²SCAN+rVV10 relaxed the slabs at a cutoff of 570 eV with the Γ point. rev-vdW-DF2, RPBE-D3, HSE06-D3 and ωB97M-V are self-consistent single points on those structures, at 510 eV (570 for ωB97M-V). D3 is the dftd3 library's, with zero damping for RPBE and Becke–Johnson damping for HSE06. The free adsorbate is in a box, at Γ, relaxed from a conformer that the learned potential OrbMol chose. The DFT code's cutoffs are the middle of a smooth edge, and its single points have its search for lower electronic states. The slab's runs have no spin, and that with the adsorbate was tested for a magnetic state.", "slab": "The sheet has the bulk crystal's lattice, and one atom is held so that it can't drift. Its cell has 25 B and 25 N, and one adsorbate on one side, which is 0.74 per nm².", "search": "The learned potential PET-MAD with D3 and another learned potential proposed poses from 240 starts and 48 further moves. DFT took a few steps in 10 trials, and went on to relax 2. The search was for the whole molecule, and didn't look for its reactions, whose products may lie much lower. Starts were put in contact, so a barrier may lie between the gas and a structure here.", "known_errors": "Against 9 measured energies of hydrocarbons, N₂ and CO on graphite or graphene, r²SCAN+rVV10 passed our check. It missed them by 0.01 eV on average (3% of their mean), and changes between like cases by 0.02 eV (7%). The other methods' errors in the energies were 6% in rev-vdW-DF2 and 6% in RPBE-D3. None of those adsorbates had Al or Cl, so this case counts as unchecked. In 76 adsorptions of molecules on silicon and, less often, its oxide and nitride, mostly weak ones, the mean differences from our values corrected to CCSD(T) were 8% (0.05 eV) for r²SCAN+rVV10, 10% for rev-vdW-DF2, 12% for ωB97M-V, 15% for RPBE-D3 and 17% for HSE06-D3. In 70 random cases, two searches that were at least as thorough as this one differed by over 0.05 eV in five (by up to 1.2 eV, or about 50%), and in a sixth only one of them found a minimum with the molecule whole. So a lower structure is missed in a few per cent or more. In 25 cases, 1.3 to 2 times the area moved the energy by 0.02 eV on average (1%), and 0.19 at most. In 27 cases on nine crystalline faces, a slab half as thick again moved it by 0.01 eV on average (1%) and 0.08 at most, but on rutile TiO₂(110) the thickness moved it by up to 0.3 eV (12%).", "notes": ["The energies count from a single molecule, but its vapour can be largely dimers or larger clusters, from which it would bind less strongly."], "adsorption_energy_eV": {"r²SCAN+rVV10": -0.61, "rev-vdW-DF2": -0.52, "RPBE-D3": -0.49, "HSE06-D3": -0.62, "ωB97M-V": -0.7}, "agreement": "The 5 functionals agree on the sign. They span 0.21 eV, or 34% of r²SCAN+rVV10's value.", "the_same_from_half_of_[AlMe2Cl]2_eV": {"r²SCAN+rVV10": 0.11, "rev-vdW-DF2": 0.12, "RPBE-D3": 0.09, "HSE06-D3": 0.09, "ωB97M-V": -0.01}, "log10_of_the_desorption_rate_per_s": {"about": "Only an estimate, which takes the binding energy for the barrier. Its prefactor of 1e16 per second is assumed, and could be off by two or three powers of ten. Each 0.1 eV of error in the energy is about another, and r²SCAN+rVV10 mostly binds too strongly, so the true rate is probably higher, and may lie outside the range. A reaction may come first.", "150 °C": {"r²SCAN+rVV10": 9, "range_over_the_functionals": [8, 10]}, "300 °C": {"r²SCAN+rVV10": 11, "range_over_the_functionals": [10, 12]}}, "in_r²SCAN+rVV10": {"geometry": {"about": "A bond here is a distance within 0.4 Å of the sum of two covalent radii, or 0.3 Å with H, and a partial one within about 0.7 Å.", "binding": "Its Al is near enough to the surface's N for a long or partial bond.", "bonds_to_the_surface": {"adsorbate Al (which had bonds to 2 C and 1 Cl) to surface N (which had bonds to 3 B)": {"ang": [2.35], "bond_index_ICOBI": [0.21]}}, "height_of_its_lowest_Al_over_the_outermost_B_and_N_ang": 2.69, "its_most_changed_bonds_free_and_adsorbed_ang": {"Al–Cl": [[2.112, 2.148]], "Al–C": [[1.937, 1.952], [1.937, 1.952]]}, "angles_free_and_adsorbed_deg": {"at its bonded Al": [[116.4, 116.5, 127.1], [112.8, 113.1, 120.2]]}, "largest_move_in_the_slab_but_for_H_ang": {"N": 0.36}, "shortest_distance_to_its_periodic_images_ang": 7.88}, "parts_of_the_energy_eV": {"straining_the_slab": 0.23, "straining_the_adsorbate": 0.26, "joining_the_two_in_those_shapes": -1.1}, "rVV10's_term_within_the_whole_eV": -0.31, "bader_charges_e": {"net_on_the_adsorbate's_atoms": 0.01, "at_its_closest_bonds_before_and_after": {"adsorbate Al (which had bonds to 2 C and 1 Cl)": [2.36, 2.39], "surface N (which had bonds to 3 B)": [-2.31, -2.37]}}, "dipole_of_the_free_adsorbate_debye": 2.09, "shift_of_the_vacuum_level_on_adsorption_eV": 0.66, "other_relaxed_structures": [{"binding": "Its Al is near enough to the surface's N for a long or partial bond.", "closest_bonds": ["adsorbate Al (which had bonds to 2 C and 1 Cl) to surface N (which had bonds to 3 B), 2.43 Å"], "energy_from_the_same_zero_eV": -0.57}], "structure": {"about": "In Å, from the slab's nearest atom, with z along the outward normal.", "cell_ang": [[12.503, 0.0, 0.0], [-6.251, 10.828, 0.0], [0.0, 0.0, 21.0]], "adsorbate": ["Al 0.04 0.09 2.35", "C -1.19 1.54 2.78", "H -2.20 1.42 2.39", "H -0.83 2.53 2.49", "H -1.28 1.54 3.87", "C 1.94 0.25 2.77", "H 2.42 1.16 2.39", "H 2.54 -0.61 2.47", "H 2.00 0.30 3.86", "Cl -0.75 -1.86 2.80"], "nearest_atoms_of_the_slab": ["N 0.00 0.00 0.00", "B -1.27 0.73 -0.22", "N 2.50 0.00 -0.35", "B 1.27 0.73 -0.22", "N -1.25 2.16 -0.35", "B 2.50 -1.44 -0.33", "B 0.00 2.89 -0.32", "B 0.00 -1.46 -0.23", "N -2.50 0.00 -0.30", "B 3.75 0.72 -0.37", "N 1.25 2.16 -0.29", "B -2.50 2.89 -0.36", "N 3.75 2.17 -0.36", "B -3.75 0.72 -0.34", "B 2.50 2.89 -0.34", "N -3.75 2.17 -0.35", "N -1.25 -2.16 -0.39", "N 1.25 -2.16 -0.30", "N 3.75 -2.16 -0.35", "N 0.00 4.33 -0.35", "B -2.50 -1.45 -0.34", "B -1.25 -3.61 -0.38", "N -2.50 4.33 -0.37", "N 5.00 0.00 -0.38", "B -1.25 5.05 -0.36", "B 5.00 -1.44 -0.36"]}}, "orbital_levels_from_the_vacuum_eV": {"about": "A thin slab's edges differ from a thick crystal's, and may be those of either face. An empty level within 1.2 eV of the vacuum is left out.", "r²SCAN+rVV10": {"clean_slab_over_the_whole_zone": {"highest_filled": -6.03}, "free_adsorbate": {"highest_filled": -6.88}, "clean_slab_on_the_mesh": {"highest_filled": -6.44}, "with_the_adsorbate_on_the_mesh": {"highest_filled": -6.73, "lowest_empty": -1.43, "shares_of_those_on_the_adsorbate": [0.92, 0.13]}}, "HSE06": {"clean_slab_over_the_whole_zone": {"highest_filled": -6.57}, "free_adsorbate": {"highest_filled": -7.51}, "clean_slab_on_the_mesh": {"highest_filled": -7.0}, "with_the_adsorbate_on_the_mesh": {"highest_filled": -7.31, "lowest_empty": -1.46, "shares_of_those_on_the_adsorbate": [0.91, 0.15]}}}, "runs_below": "They are those on the slab with its adsorbate, and any that ran out of memory. The references' had like inputs, and are left out with their warnings. The first steps were stopped after six on purpose, which the DFT code can call a failure.", "run_times": ["relaxations with a learned potential, and not DFT (60 atoms): 30 s on one shared H100.", "search for poses with the learned potential PET-MAD-S 1.6.0 and D3 (60 atoms): 801 s on 16 vCPUs (AMD EPYC).", "r²SCAN+rVV10 first steps from several poses in the DFT code, 3 runs (60 atoms): 86 to 140 s each on 8 vCPUs (AMD EPYC).", "r²SCAN+rVV10 relaxation, 2 runs (60 atoms): 19 to 51 s each on 8 vCPUs (AMD EPYC).", "r²SCAN+rVV10 single point, 2 runs (60 atoms): 70 to 136 s each on 8 vCPUs (AMD EPYC).", "rev-vdW-DF2 and RPBE single points (60 atoms): 32 s on 8 vCPUs (AMD EPYC).", "HSE06 single point (60 atoms): 12 s on one H200.", "ωB97M-V single point (60 atoms): 17 s on one H200.", "run in the DFT code that needed more memory: 62 s on 8 vCPUs (AMD EPYC)."]}